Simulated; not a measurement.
{"formula": "HoRuB2", "space_group": "Pnma", "property": "orbital make-up of the electronic states", "method": {"name": "r²SCAN, with Löwdin's projections of the states", "program": "our DFT code", "known_error": "In our tests on 61 crystals, our DFT code and VASP agreed within 0.05 eV on a centre and 1 point on a share nine times in ten, but another choice of orbitals often changes a share by 10 to 60% of itself, and typically moves a centre by 0.1 eV, or by 0.3 for an early metal's d and 0.7 for a metal's p."}, "notes": ["Our DFT code projects the states on free atoms' orbitals, made orthogonal by Löwdin's method, and our own script averages over energy, so counts and shares are approximate.", "A shell's centre is the mean energy of the middle 80% of its filled states, over all its element's atoms, and its marks are the means around their 10% and 90% points. Its count includes its share of the bonds, so a formally empty shell has one too.", "Energies are from the Fermi level, and states are counted down to −12 eV, or −17 for Ho 5d and B 2p. A shell may have gaps between its marks, so its centre is a mean and needn't be a level. Weight in a distant band can pull a mark far out, and the centre too.", "Densities of states are of both spins, and are converged to about 5%, except beside narrow peaks and in dips. Those at the Fermi level are averaged over about 0.1 eV, so beside a steep edge they take in its tail.", "The rest of the states lies in shells that aren't named, such as most elements' outer s, or in no orbital, as between the atoms. Most metals' empty p shells aren't projected on, so their neighbours' counts and shares take in part of that weight.", "The d shell of Ho is wide enough to take in part of the neighbours' states, so its weight in the filled states and at the Fermi level can be too high.", "The remaining notes are on the crystal's structure and ground state.", "Ho is calculated as trivalent, with its 4f electrons held in the core, so their moment and levels are left out. Its PAW file is pslibrary's, regenerated with an added f projector that was set by agreement with VASP."], "values": {"filled_shells": {"Ho 5d": {"electrons_per_atom": 2.1, "centre_eV": -2.89, "lower_mark_eV": -7.8, "upper_mark_eV": -0.6}, "Ru 4d": {"electrons_per_atom": 7.1, "centre_eV": -2.83, "lower_mark_eV": -5.7, "upper_mark_eV": -0.8}, "B 2p": {"electrons_per_atom": 2.5, "centre_eV": -3.96, "lower_mark_eV": -8.2, "upper_mark_eV": -0.9}}, "states_at_the_fermi_level_per_eV_per_atom": 0.61, "mean_states_per_eV_per_atom_in_ranges_from_the_fermi_level": {"−1.5 to 0 eV": 0.51, "−0.3 to 0 eV": 0.68, "0 to 0.3 eV": 0.49, "0 to 1.5 eV": 0.25}, "shares_at_the_fermi_level_percent": {"Ru 4d": 52, "B 2p": 25, "Ho 5d": 17, "the rest": 6}, "states_at_the_fermi_level_per_eV_per_atom_of_its_element": {"Ho 5d": 0.41, "Ru 4d": 1.27, "B 2p": 0.31}}, "structure": {"cell": {"a": 5.859, "b": 5.283, "c": 6.326}, "sites": [["Ho", "4c", 0.0098, 0.25, 0.1639], ["Ru", "4c", 0.182, 0.25, 0.6819], ["B", "8d", 0.1319, 0.584, 0.4612]], "relaxed_in": "r²SCAN", "starting_structure": "a calculated one from the Materials Project"}, "ground_state": {"method": "r²SCAN", "program": "our DFT code", "energy_above_hull_meV_per_atom": 0, "magnetic_order_without_4f_moments": "none"}, "notes_on_the_results": {"notes": ["Within 1.5 eV of the Fermi level the density of states, per eV and atom and averaged over about 0.1 eV, is highest (0.75) at −0.95 eV. Within 1.5 eV of the Fermi level it is lowest (0.041) at +0.80 eV."]}, "run_times": {"this_property": ["Our DFT code, r²SCAN single point with density of states (16 atoms, 252 k-points, 1,573-point k-mesh for the density of states): 25 s on 16 vCPUs (AMD EPYC)."]}}